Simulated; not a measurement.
{"step": "SiO* → O* + Si*", "face": "MnP-type RhSi(011)", "about": "Part of a survey of atoms and small clusters of C, B, Si and P, some with N or O, which a precursor or co-reactant might leave in the thermal atomic layer deposition of RhSi on itself. The slab was cut from the crystal at rev-vdW-DF2's lattice (a = 5.570, b = 3.107, c = 6.393 Å), and is 7.0 Å thick, with its lowest 50% of atoms held and Si outermost. In rev-vdW-DF2 it had the lowest surface energy of 38 endings of 9 low-index faces that aren't polar, each in its smallest cell, at chemical potentials midway between those of the film's equilibria with its two neighbouring solids. In rev-vdW-DF2's tests of this slab with Cl, CO and an adatom, a finer k-mesh than the energies' moved an energy of adsorption by up to 0.02 eV (1.2%), and more held layers by 0.05 eV (3.8%), where the percentages are of those energies' mean size. The film is taken to be this form of the crystal, though it may grow in another, or be amorphous.", "method": "Plane-wave PAW DFT in our DFT code. rev-vdW-DF2 made the structures and vibrations, from starts that learned potentials proposed, and r²SCAN+rVV10, optB88-vdW and RPBE are single points on those structures. optB88-vdW is close kin to rev-vdW-DF2, so their agreement shows little, and RPBE has no dispersion, so it binds large fragments too weakly. A star marks what is adsorbed. Each fragment is alone in its cell on a clean face, where a film that grows is crowded and rough. Energies are electronic, with no zero-point energy unless they say so. The slab is Rh48Si48, with its lowest 48 atoms held, in a cell of 1.58 nm² by 22.5 Å, with a dipole correction. Its k-mesh is 2×2 shifted for structures and 2×2 shifted for energies, which are extrapolated from a Gaussian smearing of 0.2 eV. Each energy had a search for lower electronic states. rev-vdW-DF2's also tested for a magnet, and the other methods have spin only where it found one. Wavenumbers are with the slab held still, so by the reduced mass the stretch of a bond to one of its atoms is too low, by up to about half where that atom is much the lighter. Reactants and products are each at their lowest found, and apart, from runs that aren't among those timed here. Free molecules and solids were relaxed in rev-vdW-DF2 too, in cells and meshes of their own, and each method has one cutoff for them and the slab. Atoms count as bonded within 1.22 times the sum of their covalent radii plus 0.1 Å, and hollows of different stacking aren't told apart.", "search": "The learned potential PET-MAD began 18 scans and 40 guesses with the bonds half made, and refined the lowest, which it also tried at 24 other places. Another learned potential climbed from 32 copies of the lowest tops. DFT tried 3 of the lowest paths, and a lower one may exist. Moves between sites and conformers are taken to be faster than the step. One calculator jumped between all these structures, which is the likely cause of any warning on its trajectory's energy.", "known_errors": ["Against 15 barriers of small molecules on Ru, Rh, Ir and NiAl, derived from measurements (three are those of functionals that match molecular beams, one of them RPBE), the mean absolute error was 0.41 eV (46% of the mean size) in rev-vdW-DF2, 0.50 (55%) in r²SCAN+rVV10, 0.35 (39%) in optB88-vdW and 0.16 (18%) in RPBE. On average rev-vdW-DF2 put the 7 from the gas 0.56 eV (77%) too low, the 5 splittings on the surface 0.29 eV (31%) too low and the 3 recombinations 0.28 eV (22%) too high. In rev-vdW-DF2, 29 differences between them of over 0.2 eV (0.87 on average) were 58% off, and 86% had the right sign. So rev-vdW-DF2 missed our pass mark (0.2 eV and 25%, with differences under 50% off and 85% right in sign). RPBE met it. Trends between faces are barely tested. No measured case had a halogen, a precursor or a large ligand, or was on Mo or a silicide.", "No measured case had B, Si, P, a bare cluster or a C–C scission, and the error in an energy of formation grows with each atom.", "A random 162 steps were searched again on PET-MAD alone, about three times as hard and from another seed. In rev-vdW-DF2 its top was over 0.1 eV lower (about 14% of a typical barrier) in 24, and that much higher in 11. Only 10 of the lower ones were converged saddles that lead to the products, and those were at most 0.5 eV lower.", "As a test of the program alone, VASP made r²SCAN+rVV10 single points on the same structures for 1099 steps of smaller fragments without spin. Its barriers differed from our DFT code's by a mean 0.004 eV (0.6% of their mean size), and by at most 0.03."], "outcome": "The top is a saddle that was converged on DFT's forces, with a negative curvature along its mode. DFT relaxations from its two sides gave the structures before and after it. Those could stop at 0.05 eV/Å, so either may be a shelf and no true minimum.", "top_above_the_reactants_eV": {"rev-vdW-DF2": 1.27, "r²SCAN+rVV10": 1.42, "optB88-vdW": 1.28, "RPBE": 1.13, "range": "0.29 eV, 23% of their mean size (0.15 eV without RPBE)"}, "top_above_the_free_molecule_eV": {"rev-vdW-DF2": -1.72, "r²SCAN+rVV10": -1.95, "optB88-vdW": -1.65, "RPBE": -1.29, "range": "0.66 eV, 40% of their mean size (0.30 eV without RPBE)", "signs": "agree"}, "reaction_energy_eV": {"rev-vdW-DF2": 1.25, "r²SCAN+rVV10": 1.33, "optB88-vdW": 1.24, "RPBE": 1.13, "range": "0.20 eV, 16% of their mean size (0.09 eV without RPBE)", "signs": "agree"}, "rates": {"about": "By transition-state theory, at kT/h over the highest in free energy of the top and the two sides, with no tunnelling, diffusion or count of equivalent paths. Where two fragments meet, a constant is per site, and is to be multiplied by both coverages. The adsorbate's atoms vibrate harmonically on a rigid slab, with imaginary modes and those under 50 cm⁻¹ raised to that, which understates the entropy of what is loosely bound.", "°C": [200, 300, 400], "forward": {"rev-vdW-DF2_zero_point_change_to_the_top_eV": -0.03, "rev-vdW-DF2_prefactor_over_the_top_at_300_°C_per_s": "1.5e+13", "log10_rate_constant_per_s": {"rev-vdW-DF2": [-0.1, 2.3, 3.9], "r²SCAN+rVV10": [-1.6, 1.0, 2.9], "optB88-vdW": [-0.1, 2.2, 3.9], "RPBE": [1.4, 3.6, 5.0], "range": [3.0, 2.6, 2.1], "range_without_RPBE": [1.5, 1.3, 1.0]}}, "backward": {"rev-vdW-DF2_zero_point_change_to_the_top_eV": -0.02, "rev-vdW-DF2_prefactor_over_the_top_at_300_°C_per_s": "8.1e+12", "log10_rate_constant_per_s": {"rev-vdW-DF2": [12.8, 12.9, 12.9], "r²SCAN+rVV10": [12.1, 12.3, 12.4], "optB88-vdW": [12.6, 12.7, 12.8], "RPBE": [13.0, 13.0, 13.0], "range": [0.9, 0.7, 0.6], "range_without_RPBE": [0.7, 0.6, 0.5]}}, "from_the_gas": {"about": "Of an ideal gas that is trapped at every collision, and then either leaves or takes this step, on 15 sites a nm².", "collisions_per_site_and_s_at_10_Pa": [12000.0, 11000.0, 10000.0], "log10_chance_per_collision": {"rev-vdW-DF2": [0.0, 0.0, 0.0], "r²SCAN+rVV10": [0.0, 0.0, 0.0], "optB88-vdW": [0.0, 0.0, 0.0], "RPBE": [0.0, 0.0, 0.0], "range": [0.0, 0.0, 0.0], "range_without_RPBE": [0.0, 0.0, 0.0]}}}, "in_rev-vdW-DF2": {"apart": {"SiO*": "O to 1 Si; Si to 2 Rh and 1 Si", "O*": "O to 1 Rh and 1 Si", "Si*": "Si to 4 Rh and 2 Si"}, "along_the_path": {"before": {"eV_against_the_top_on_the_structures_mesh": -0.89, "parting_O1–Si2_Å": 1.72, "bonded": "O to 1 Si; Si to 2 Rh and 1 Si"}, "top": {"eV_against_the_top_on_the_structures_mesh": 0.0, "parting_O1–Si2_Å": 2.83, "bonded": "O to 1 Si; Si to 3 Rh and 2 Si"}, "after": {"eV_against_the_top_on_the_structures_mesh": -0.07, "parting_O1–Si2_Å": 3.69, "bonded": "O to 1 Si; Si to 3 Rh and 2 Si"}}, "at_the_top": {"bonds_to_the_slab_Å": {"O1–Si(s)": [1.57], "Si2–Rh(s)": [2.41, 2.54, 2.73], "Si2–Si(s)": [2.57, 2.81]}, "bader_charge_e": -0.82, "bader_charges_e": {"O1": -1.35, "Si2": 0.53}, "work_function_eV": {"clean": 4.84, "with_it": 5.33}, "d_band_centre_of_the_bonded_atoms_when_clean_eV": -2.07, "largest_move_of_a_slab_atom_Å": 0.38, "wavenumbers_cm-1": "117i 112 143 170 286 820", "structure_Å": "O1 0.00 0.00 1.92; Si2 -2.40 1.16 0.96; Si(s) 0.24 -0.15 0.38; Si(s) -2.70 1.73 -1.52; Rh(s) -2.05 -0.51 -0.73; Rh(s) -4.64 0.54 -0.47; Rh(s) -0.52 2.03 -0.50; Si(s) -4.46 2.86 0.08"}}, "notes": ["No barrier was sought between the gas and its adsorbed state."], "run_times": ["a search for a fragment's poses with the learned potential PET-MAD (98 atoms): 173 s on 16 vCPUs (AMD EPYC).", "a search for a step's saddles with the learned potential PET-MAD (98 atoms): 643 s on 16 vCPUs (Intel Xeon).", "rev-vdW-DF2 search for a saddle and its ends in our DFT code, with the learned potential PET-MAD choosing the steps (98 atoms): 2,721 s on 16 vCPUs (Intel Xeon).", "rev-vdW-DF2 relaxation of a slab in our DFT code (96 atoms): 34 s on 16 vCPUs (AMD EPYC).", "rev-vdW-DF2 single point on a slab in our DFT code, with a search for lower electronic states, 3 runs (96 to 98 atoms): 20 to 249 s each on 16 vCPUs (AMD EPYC).", "r²SCAN+rVV10 single point on a slab in our DFT code, with a search for lower electronic states, 2 runs (96 to 98 atoms): 98 to 165 s each on 16 vCPUs (AMD EPYC, Intel Xeon).", "optB88-vdW single point on a slab in our DFT code, with a search for lower electronic states, 2 runs (96 to 98 atoms): 34 to 43 s each on 16 vCPUs (AMD EPYC).", "RPBE single point on a slab in our DFT code, with a search for lower electronic states, 2 runs (96 to 98 atoms): 19 to 25 s each on 16 vCPUs (AMD EPYC).", "searches for saddles and their ends with a learned potential, and not DFT (98 atoms): 11 s on one shared H100.", "rev-vdW-DF2 force constants of an adsorbate by finite differences in our DFT code (98 atoms): 292 s on 16 vCPUs (Intel Xeon)."]}